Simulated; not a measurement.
{"formula": "Sr4N2ICl", "space_group": "R-3m", "property": "refractive index and optical absorption", "method": {"name": "r²SCAN+rVV10 by independent particles, moved to HSE06's gap, without excitons, local fields, phonons or spin–orbit coupling", "program": "dft", "known_error": "In our tests on 54 crystals with direct gaps over 1.2 eV, it missed the refractive index measured below the gap by 3% on average, while Abbe numbers were about a quarter too high, and absorption near the edge was often only half the measured."}, "notes": ["If p, d or f levels of I form a band edge, spin–orbit coupling mixes them, which can brighten a weak or forbidden transition, though not one that parity forbids.", "The onsets share the error of HSE06's gap. In our tests on 150 semiconductors to which it gave 1 to 4 eV, HSE06 missed the measured gap by 0.3 eV on average, and was up to about 1 eV too narrow in ionic ones.", "Coordinates of k are in the reciprocal axes of the conventional cell.", "The remaining notes are on the crystal's structure and ground state.", "The gap in r²SCAN+rVV10 is typically 20 to 30% too narrow, by our tests."], "structure": {"cell": {"a": 3.935, "c": 44.026}, "sites": [["Sr", "6c", 0, 0, 0.1182], ["Sr", "6c", 0, 0, 0.3914], ["N", "6c", 0, 0, 0.2451], ["I", "3a", 0, 0, 0], ["Cl", "3b", 0, 0, 0.5]], "relaxed_in": "r²SCAN+rVV10", "starting_structure": "a calculated one, made by putting other elements into a structure from the Materials Project or the Crystallography Open Database and relaxing it with the learned potential PET-OMat"}, "values": {"refractive_index_at_long_wavelengths": 2.15, "electronic_permittivity": 4.6, "refractive_index_at_589_nm": 2.27, "refractive_index_at_589_nm_by_polarisation": {"across c": 2.25, "along c": 2.29}, "birefringence_at_long_wavelengths": 0.034, "birefringence_at_589_nm": 0.04, "abbe_number": 11, "onset_of_direct_absorption_at_1_per_μm_eV": 2.89, "onset_above_band_gap_eV": 0.02, "onset_of_direct_absorption_at_10_per_μm_eV": 3.63, "direct_absorption_at_589_nm_per_μm": 0, "efficiency_of_an_ideal_solar_cell_0.5_μm_thick_by_direct_absorption_percent": 5.8}, "ground_state": {"method": "r²SCAN+rVV10", "program": "dft", "energy_above_hull_meV_per_atom": 4, "magnetic_order": "none"}, "notes_on_the_results": {"notes": ["Every transition is moved up by 0.70 eV, which makes the least direct gap 2.87 eV, as in HSE06. That is also its band gap.", "The transition across r²SCAN+rVV10's least direct gap, at the zone-boundary point k = (0, 0.5, 1), is weak: its Kane energy 2|p|²/m is 0.51 eV, as a mean over polarisations (0.54 across c and 0.47 along c). That is summed over the 2 transitions within about 0.03 eV of the lowest. The first transition at that point whose mean Kane energy is 1 eV or more lies 2.23 eV higher.", "Up to 10 eV, the mean ε₂, smoothed by 0.1 eV, has 5 peaks, of which the lowest in energy and the most prominent are 4.9 at 4.4 eV, 3.7 at 6.3 eV, 5.7 at 7.9 eV and 4.8 at 9.6 eV.", "Sunlight (AM1.5G) offers 2.6 mA/cm² above the band gap of 2.87 eV, of which a film 500 nm thick on a mirror, with no reflection at its front, absorbs 2.4. With only the radiative loss of a perfect absorber with that gap, a film's efficiency would be 5.8%."]}, "run_times": {"this_property": ["HSE06 single point with band energies (8 atoms, 64 k-points, bands at 2 k-points): 24 s on 16 vCPUs (Intel Xeon).", "r²SCAN+rVV10 single point with independent-particle optics (8 atoms, 100 k-points, 94 bands, k·p interpolation between the k-points): 35 s on 4 vCPUs (Intel Xeon).", "r²SCAN+rVV10 single point with independent-particle optics (8 atoms, 100 k-points, 1 k-point for the optics, 35 empty bands): 29 s on 4 vCPUs (Intel Xeon).", "Together these used 11 vCPU-minutes."]}}